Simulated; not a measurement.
{"formula": "MgMoIr2", "space_group": "P4/mmm", "property": "relaxed structure and formation energy", "method": {"name": "r²SCAN", "program": "our DFT code", "known_error": "On alloys and other crystals with few anions or none in our tests, it missed measured formation enthalpies by 0.05 eV per atom and volumes by 1.5% on average. Its competing phases and elements may have used any of our builds. Put on one zero, their energies agreed within 0.13 meV per atom in nine of ten, but about one magnetic run in fifty ended in another state."}, "notes": ["A learned potential took the relaxation's first steps, and DFT finished it. No distortion of lower symmetry was looked for, except any that an order of spins or orbitals brings, so the crystal may be unstable against one.", "The values with spin–orbit coupling rest on a further run, with no atom moved. All the others leave it out. In our tests on six compounds, our DFT code and VASP differed by 0.01 eV per atom on average in the coupling's effect on the formation energy.", "The hull is built from a list of measured and predicted phases of these elements, in the same method. Most of those were relaxed by a learned potential and then loosely by DFT, which in a few left the potential's cell as it was.", "In our tests the cohesive energies of 22 transition metals missed by 0.4 eV per atom on average, and a compound carries its elements' errors in proportion.", "The states at the Fermi level are averaged over about 0.1 eV.", "The formation energy is relative to hcp Mg, bcc Mo and fcc Ir.", "Our list of phases has no other structure of this formula, so none was compared."], "values": {"formation_energy_eV_per_atom": -0.371, "energy_above_hull_meV_per_atom": 0, "cohesive_energy_eV_per_atom": 5.77, "band_gap_eV": 0.0, "states_at_fermi_level_per_eV_per_atom": 0.52, "unenhanced_sommerfeld_coefficient_mJ_per_K2_per_mol_of_atoms": 1.22, "density_g_per_cm3": 14.07, "volume_Å3_per_atom": 14.89, "magnetic_order": "none", "formation_energy_with_spin_orbit_eV_per_atom": -0.361, "band_gap_with_spin_orbit_eV": 0.0, "states_at_fermi_level_with_spin_orbit_per_eV_per_atom": 0.56, "dimensions_of_bonding": 3, "is_polar": false, "nearest_neighbours_Å": {"Mo–Ir": 2.69, "Mg–Ir": 2.75}, "neighbours": {"Mg": "8 Ir at 2.75 Å and 4 Mg at 2.86 Å [cuboctahedron]", "Mo": "8 Ir at 2.69 Å and 4 Mo at 2.86 Å [cuboctahedron]", "Ir": "4 Mo at 2.69 Å, 4 Mg at 2.75 Å and 4 Ir at 2.86 Å [cuboctahedron]"}, "shortest_distances_of_other_pairs_Å": {"Mg–Mo": 3.64}, "lowest_mixture_of_other_formulas": [{"formula": "MgIr", "space_group": "Cmce", "share_of_atoms": 0.5, "formation_energy_eV_per_atom": -0.401, "structure_is_from": "the Materials Project"}, {"formula": "MoIr", "space_group": "Pmma", "share_of_atoms": 0.5, "formation_energy_eV_per_atom": -0.34, "structure_is_from": "the Materials Project"}], "energy_above_that_mixture_meV_per_atom": -1}, "structure": {"cell": {"a": 2.859, "c": 7.284}, "sites": [["Mg", "1a", 0, 0, 0], ["Mo", "1b", 0, 0, 0.5], ["Ir", "2h", 0.5, 0.5, 0.2565]], "relaxed_in": "r²SCAN", "before_relaxation": {"source": "a calculated one from the Alexandria database", "space_group": "P4/mmm", "cell": {"a": 2.872, "c": 7.391}, "sites": [["Mg", "1a", 0, 0, 0], ["Mo", "1b", 0, 0, 0.5], ["Ir", "2h", 0.5, 0.5, 0.2571]]}}, "notes_on_the_results": {"notes": ["The relaxed crystal is itself among the listed phases, one from Alexandria.", "No lower state came from starting with parallel or opposed spins."]}, "run_times": {"relaxation_and_ground_state": ["The learned potential PET-MAD, first guess at the structure, which DFT may not use (4 atoms): 19 s on 4 vCPUs (AMD EPYC).", "Our DFT code, r²SCAN single point, 9 runs: from 6 s (4 atoms, 144 k-points, spin-polarised) to 18 s (8 atoms, 288 k-points, spin-polarised, light settings) on 4 vCPUs (AMD EPYC), summing to 1.7 min.", "Our DFT code, r²SCAN relaxation (4 atoms, 648 k-points, 6 steps): 12 s on 4 vCPUs (AMD EPYC).", "Our DFT code, r²SCAN relaxation (4 atoms, 3,468 k-points, 5 steps): 12 s on 16 vCPUs (AMD EPYC).", "Our DFT code, r²SCAN single point with band energies (4 atoms, 726 k-points, bands at 333 k-points): 10 s on 4 vCPUs (AMD EPYC).", "Our DFT code, r²SCAN single point with density of states (4 atoms, 2,250 k-points): 15 s on 4 vCPUs (AMD EPYC).", "Our DFT code, r²SCAN+SOC single point with density of states (4 atoms, 2,250 k-points): 14 s on 16 vCPUs (AMD EPYC).", "Together these used 17 vCPU-minutes."]}}